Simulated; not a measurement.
{"series": "ZrO2 with 2 X on cation sites and 1 anion vacancy, in a cell of 32 formula units, as a (111) film at -3% strain", "what_changes": "the element X", "about": "These values are gathered from the members' own records, and the series may have further members that aren't given here. A pair of members is compared in the methods that have both. The methods disagree on it if two put it in opposite orders, each by more than any stated margin, and it's otherwise too close to tell if one is within that margin. Signs are counted likewise. A percentage is null where the mean size is within the margin. Agreement between methods doesn't show that they're right.", "quantities": [{"quantity": "the tetragonal (P4₂/nmc) phase's energy over that of the polar phase in the film's named orientation, in meV per formula unit"}, {"quantity": "the best-oriented polar phase's energy over that of the polar phase in the film's named orientation, in meV per formula unit"}, {"quantity": "the polar phase's gap, in eV", "methods_and_checks": ["DFT, from structures that the learned potential PET-MAD proposed. Each semilocal functional has its own relaxations, and any other method is a single point on those of r²SCAN+rVV10. A film is a bulk cell, strained from its own composition's stress-free polar phase. The gap counts a defect's level. The nearest checks against measurements follow. The HSE06 gap, against a film of Hf0.5Zr0.5O2: 6% too high on 1 value (mark 10%). This met our marks."], "agreement": {"margin": 0.03, "all methods": {"on_each_pair's_order": {"agree": 2, "disagree": 0, "too_close_to_tell": 1}}, "r²SCAN against r²SCAN+rVV10": {"on_each_pair's_order": {"agree": 2, "disagree": 0, "too_close_to_tell": 1}, "mean_difference": 0.08, "mean_absolute_difference_as_percent_of_the_mean_size": 2.1}, "HSE06 against r²SCAN+rVV10": {"on_each_pair's_order": {"agree": 3, "disagree": 0}, "mean_absolute_difference_as_percent_of_the_mean_size": 29.0}, "PBEsol against r²SCAN+rVV10": {"on_each_pair's_order": {"agree": 1, "disagree": 0}, "mean_difference": -0.4, "mean_absolute_difference_as_percent_of_the_mean_size": 10.7}}}, {"quantity": "the barrier to uniform reversal by the tetragonal structure, in meV per formula unit"}, {"quantity": "the barrier to uniform reversal across the cation planes, in meV per formula unit"}, {"quantity": "the barrier on the lowest free path found, in meV per formula unit"}, {"quantity": "the polarisation that reverses by the tetragonal structure, in μC/cm²", "methods_and_checks": ["DFT, from structures that the learned potential PET-MAD proposed. Each semilocal functional has its own relaxations, and any other method is a single point on those of r²SCAN+rVV10. A film is a bulk cell, strained from its own composition's stress-free polar phase. The nearest checks against measurements follow, for r²SCAN+rVV10. The polarisation by the tetragonal route, against spontaneous ones inferred from Y-doped HfO2 films: 12% off on 3 values (mark 20%). This met our marks. That polarisation, against √3 times the remanent one of (111) HfO2 films with Ce, Y or Zr: 2.1 times as large on 5 values (mark 20%); the changes are 46% off; 2 of 2 go the right way. This missed our marks. A remanent value counts only the part of a film that is polar and switches."], "agreement": {"margin": 0.3, "all methods": {"on_each_pair's_order": {"agree": 1, "disagree": 0}}, "r²SCAN against r²SCAN+rVV10": {"on_each_pair's_order": {"agree": 1, "disagree": 0}, "mean_difference": -2.0, "mean_absolute_difference_as_percent_of_the_mean_size": 3.9}, "PBEsol against r²SCAN+rVV10": {"on_each_pair's_order": {"agree": 1, "disagree": 0}, "mean_difference": 0.25, "mean_absolute_difference_as_percent_of_the_mean_size": 0.5}}}, {"quantity": "the polarisation that reverses across the cation planes, in μC/cm²", "methods_and_checks": ["DFT, from structures that the learned potential PET-MAD proposed. Each semilocal functional has its own relaxations, and any other method is a single point on those of r²SCAN+rVV10. A film is a bulk cell, strained from its own composition's stress-free polar phase. The nearest checks against measurements follow, for r²SCAN+rVV10. The polarisation by the tetragonal route, against spontaneous ones inferred from Y-doped HfO2 films: 12% off on 3 values (mark 20%). This met our marks. That polarisation, against √3 times the remanent one of (111) HfO2 films with Ce, Y or Zr: 2.1 times as large on 5 values (mark 20%); the changes are 46% off; 2 of 2 go the right way. This missed our marks. A remanent value counts only the part of a film that is polar and switches."]}]}